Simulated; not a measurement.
{"formula": "MnGeO", "space_group": "Pmn2_1", "property": "magnetic ground state among collinear orders", "method": {"name": "r²SCAN", "program": "dft", "known_error": "On oxides and halides that come out as metals without a U in our tests, it told rightly whether a magnet has a net moment or is an antiferromagnet in 25 of 44, and gave moments to 32 of 38 that have no magnetic order. Its competing phases and elements may have used any of our builds. Put on one zero, their energies agreed within 0.13 meV per atom in nine of ten, but about one magnetic run in fifty ended in another state."}, "notes": ["The moments are spins alone, and a site's is that within a sphere whose radius is about 0.4 of its atom's shortest bond.", "The polarisation is averaged over about 0.1 eV.", "Moments that are too large can reverse the polarisation's sign, as they do in iron.", "In our tests r²SCAN made most magnetic metals' net moments too large, a few by over half. A weak moment can be several times too large, and even a large one may not be real.", "Without a U, r²SCAN can turn an insulating oxide or halide with moments into a metal.", "r²SCAN's large moments on Mn made several metals' volumes over 5% too large in our tests."], "caution": "Some of these results are doubtful; see the notes after them.", "values": {"magnetic_order": "ferromagnetic", "kind_of_order_is_decided_in_this_method": false, "net_moment_μB_per_formula_unit": 3.97, "magnetisation_T": 1.11, "site_moments_μB": {"Mn": 3.67, "Ge": -0.05, "O": 0.06}, "spin_polarisation_at_fermi_level_percent": 32, "list_of_orders_from_another_structure_or_filling": [{"order": "spins opposed in none of the Mn–Mn pairs at 2.96 Å, all at 3.59 Å and none at 4.37 Å", "energy_meV_per_magnetic_atom": -27}, {"order": "spins opposed in all of the Mn–Mn pairs at 2.96 Å, half at 3.59 Å and all at 4.37 Å", "energy_meV_per_magnetic_atom": -3.7}, {"order": "parallel spins", "energy_meV_per_magnetic_atom": 0}, {"order": "spins opposed in half of the Mn–Mn pairs at 2.96 Å, 3/4 at 3.59 Å and none at 4.37 Å", "energy_meV_per_magnetic_atom": 29}]}, "structure": {"cell": {"a": 3.049, "b": 5.773, "c": 4.716}, "sites": [["Mn", "2a", 0, 0.1835, 0], ["Ge", "2a", 0, 0.6395, 0.0966], ["O", "2a", 0, 0.8648, 0.7953]], "relaxed_in": "r²SCAN", "starting_structure": "a calculated one from the Alexandria database"}, "ground_state": {"method": "r²SCAN", "program": "dft", "energy_above_hull_meV_per_atom": 278}, "notes_on_the_results": {"notes": ["By their coarse meshes of k-points, the list's energies can be several meV off.", "The crystal's relaxation began in space group Cmc2_1 with 6 atoms in the primitive cell, and didn't keep that symmetry.", "The magnetic order is undecided, since an order that lay near or below parallel spins in rougher runs has no final run on this structure. The values are for the lowest that has one.", "This is the lowest state found from 15 collinear starts. The list's distances and energies, per Mn, are from rougher runs with fewer k-points, on the structure to which parallel spins first relaxed. With the two compared states relaxed and with the full k-points, the best other state (spins opposed in all of the pairs at 2.96 Å, half at 3.59 Å and half at 4.37 Å) lies 7.4 meV per Mn higher. The list leaves out further states, from +37 up.", "Parallel spins gain 209 meV per Mn by a distortion that changes the crystal's symmetry, to which an opposed order led.", "Another order, which lay 27 meV per Mn below parallel spins in the rougher runs, has no final run on this state's structure. So their lead may be smaller.", "The list is from before parallel spins gained 209 meV per Mn, so its differences hold much of that gain, and aren't couplings of the spins."]}}